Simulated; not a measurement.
{"formula": "Sc2GaF9", "space_group": "P-3m1", "property": "lattice thermal conductivity", "of": {"temperature_K": 300}, "method": {"name": "harmonic phonons by finite displacements in r²SCAN", "program": "Our DFT code for the forces and phonopy 4.13 for the interpolation, with our own scripts for the force constants and sums", "known_error": "In our tests of r²SCAN, 11 of 136 crystals with a measured structure had an imaginary mode, and in 7 crystals whose lowest mode was at 20i to 73i cm⁻¹, VASP's lay within 9 cm⁻¹ of it."}, "notes": ["The remaining notes are on the crystal's structure and ground state.", "The gap of a halide in r²SCAN is typically 25 to 35% too narrow, by our tests."], "caution": "Some of these results are doubtful; see the notes after them.", "values": {"conductivity_W_per_m_K": null}, "structure": {"cell": {"a": 5.568, "c": 6.831}, "sites": [["Sc", "2d", "1/3", "2/3", 0.3244], ["Ga", "1a", 0, 0, 0], ["F", "3f", 0.5, 0, 0.5], ["F", "6i", 0.1603, 0.8397, 0.1582]], "relaxed_in": "r²SCAN", "starting_structure": "a calculated one, made by putting other elements into a structure from the Materials Project or the Crystallography Open Database and relaxing it with the learned potential PET-OMat"}, "ground_state": {"method": "r²SCAN", "program": "our DFT code", "energy_above_hull_meV_per_atom": 5, "magnetic_order": "none"}, "notes_on_the_results": {"notes": ["No conductivity was calculated, since the Boltzmann equation needs every phonon to be real.", "There are imaginary modes at 2 of the 4 wavevectors that were calculated. The lowest calculated mode is 36i cm⁻¹ at A. It has 100% of its kinetic energy on F, and moves the atoms mostly perpendicular to c. F moves furthest. So the crystal would distort at 0 K, unless zero-point motion prevents it. Heat can make such a structure stable, which harmonic phonons can't show."]}, "run_times": {"this_property": ["Our DFT code, r²SCAN single point, 41 runs: from 10 s (12 atoms, 4×4×4 k-mesh) to 36 s (24 atoms, 32 k-points) on 4 vCPUs (AMD EPYC), summing to 17 min.", "Our DFT code, r²SCAN DFPT permittivity and Born charges with their ground state (12 atoms, 4×4×4 k-mesh, further k-points of its own for the field's response): 9 s on 16 vCPUs (AMD EPYC).", "phonopy, phonon spectrum and thermal properties from given force constants (12 atoms): 3 s on 4 vCPUs (AMD EPYC).", "phonopy, phonon density of states from given force constants (12 atoms): 2 s on 4 vCPUs (AMD EPYC).", "Together these used 71 vCPU-minutes."]}}